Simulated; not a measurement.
{"formula": "Fe2Rh3Pd2", "space_group": "Cmmm", "property": "magnetic ground state among collinear orders", "method": {"name": "r²SCAN", "program": "dft", "known_error": "On metals of V to Ni other than oxides and halides in our tests, it told rightly whether a magnet has a net moment or is an antiferromagnet in 82 of 96, made strong magnets' net moments 14% too large on average, and gave moments to 13 of 22 that have no magnetic order. Its competing phases and elements may have used any of our builds. Put on one zero, their energies agreed within 0.13 meV per atom in nine of ten, but about one magnetic run in fifty ended in another state."}, "notes": ["The moments are spins alone, and a site's is that within a sphere whose radius is about 0.4 of its atom's shortest bond.", "A label such as Rh2 counts that element's sites, in the structure's order.", "r²SCAN puts the magnetic metals Cr, Fe and Co too low in energy beside many of their compounds, so one that has been made can seem unstable, most of all where that element is among its competing phases.", "Plain r²SCAN's moments in the antiferromagnetic metals that we tested were about right where the measured ones are large, but 1 to 2 μB too high where those are about 2 μB or less. Plain r²SCAN also gives moments, small or large, to many metals that have no magnetic order."], "caution": "Some of these results are doubtful; see the notes after them.", "structure": {"cell": {"a": 2.7, "b": 26.835, "c": 2.704}, "sites": [["Fe", "4i", 0, 0.1382, 0], ["Rh", "2a", 0, 0, 0], ["Rh", "4j", 0, 0.4294, 0.5], ["Pd", "4j", 0, 0.2944, 0.5]], "relaxed_in": "r²SCAN", "starting_structure": "a calculated one from the Alexandria database"}, "values": {"magnetic_order": "antiferromagnetic", "kind_of_order_is_decided_in_this_method": true, "net_moment_μB_per_formula_unit": 0.0, "site_moments_μB": {"Fe": [3.3, -3.3], "Rh2": [0.44, -0.44], "Pd": [0.34, -0.34]}, "list_of_orders": [{"order": "the ground state's order (spins opposed in none of the Fe–Fe pairs at 2.71 Å, none at 6.14 Å and all at 7.39 Å)", "energy_meV_per_magnetic_atom": -4.9}, {"order": "parallel spins", "energy_meV_per_magnetic_atom": 0}, {"order": "spins opposed in none of the Fe–Fe pairs at 2.71 Å, all at 6.14 Å and all at 7.39 Å", "energy_meV_per_magnetic_atom": 2.3}, {"order": "spins opposed in none of the Fe–Fe pairs at 2.71 Å, all at 6.14 Å and none at 7.39 Å", "energy_meV_per_magnetic_atom": 8.9}, {"order": "spins opposed in all of the Fe–Fe pairs at 2.71 Å, half at 6.14 Å and none at 7.39 Å", "energy_meV_per_magnetic_atom": 49}]}, "ground_state": {"method": "r²SCAN", "program": "dft", "energy_above_hull_meV_per_atom": 108}, "notes_on_the_results": {"notes": ["By their coarse meshes of k-points, the list's energies can be several meV off.", "Spins are parallel out to 7.24 Å, and opposed in all of the Fe–Fe pairs at 7.42 Å and in none at 7.64 Å. The spins form (010) layers 6.0 to 7.4 Å apart, two up and two down.", "This is the lowest state found from 16 collinear starts. The list's distances and energies, per Fe, are from rougher runs with fewer k-points, on the structure relaxed from parallel spins. With the two compared states relaxed and with the full k-points, this state lies 6.1 meV per Fe below parallel spins. The list leaves out further states, from +47 up."]}}